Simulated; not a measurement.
{"film": "amorphous In–Ga–Zn oxide (In:Ga:Zn = 3:1:2)", "defect": "an oxygen vacancy", "method": "Plane-wave PAW DFT in VASP 6.6.1, with the potentials In_d, Ga_d_GW, Zn, O and H, at 450 eV, in a periodic amorphous cell of about 72 metal atoms, made self-consistent at the one k-point (¼, ¼, ¼). Each run begins with a rough one in PBEsol, which in a charged cell gives a BRMIX warning, as it starts from neutral atoms. Every run is a single point at a structure that r²SCAN relaxed in our DFT code, in a cell that a learned potential had quenched. A defect's structure is a minimum from a search about one site. It needn't be the lowest there, nor its charge the stable one. The cell has one defect for about 100 O, and a uniform background cancels any charge. Its O are matched to the perfect film's by the least movement, which also names any vacant site, and a distance from the defect is from the nearest of that site and its H. r²SCAN and LAK are meta-GGAs, and HSE06 is a screened hybrid. A shift is a core electron's binding energy, as XPS sees it, less its element's mean in the perfect cell. An initial-state shift has no hole, and is that of the depth of r²SCAN's 1s level, for the metals too. A shift with the hole comes from the cost in total energy of taking an electron from one atom's O 1s, In 3d, Ga 2p or Zn 2p shell and out of the cell, while the valence electrons relax, without spin, and the atoms and the other core electrons are held. That cost less the 1s level's depth is set against its mean over eight O, or two atoms of that metal, drawn at random from the perfect cell, and the difference is added to the initial-state shift. A defect's cell is aligned with the perfect one on the levels of the half of the atoms that lie furthest from the defect. The atoms described are any hydroxyl's O, the nearest metal to any H on metal and, where electrons are trapped, the nearby metal or pair of metals whose spheres gain most s electrons in r²SCAN. Beside an H, those must also match the metals that hold the electrons in our DFT code. If that leaves no O or no metal, the most changed one is added, which is that within 4 Å whose 1s level the defect moves most, up or down. In, Ga and Zn count as bonded to O within 2.65, 2.35 and 2.5 Å, and to H within 2.45, 2.2 and 2.25, and H to O within 1.3.", "film's_making": "The film is modelled by 7 cubic, periodic and stoichiometric cells of 168 atoms, with no surface and no hydrogen of their own. A learned potential cooled each from a melt, at 10 K/ps from 1,900 to 700 K, at no pressure. 1 more of this film's cells was dropped for beginning to crystallise. r²SCAN relaxed the cells to zero pressure, though a cube keeps a shear stress of about 1 GPa, and aged them: it put a vacancy (neutral, and +2) or a proton at each O, or a hydride beside each metal atom, relaxed, undid that and relaxed again, and kept any form that was over 0.04 eV lower with no O–O or metal–metal bond. A wider search can still find lower ones. A sputtered or ALD film isn't made so, and its structure may differ.", "known_errors": "An initial-state shift can have the wrong sign beside a defect: in our first 450 or so defects, r²SCAN's hole added 0.4 to 1.0 eV at a hydroxyl, and took 0.3 to 1.0 eV from a metal with trapped electrons, 0.2 ± 0.1 from a hydride's metal and 0.1 ± 0.2 from an O beside a vacancy. Beside a charged defect that was alone, with no free carriers, the shifts would be roughly 0.2 eV higher for each positive charge and lower for each negative one, which can be 100% of them, and that isn't added. The few drawn atoms leave the zero of the shifts with a hole unsure by about 0.04 eV, or 8% of a shift of 0.5 eV. In five defects' cells, a cutoff of 600 eV or four k-points moved r²SCAN's shifts by at most 0.01 eV, or 2% of their mean size. Between gases, such shifts were within about 5% of those of PySCF with all electrons, though each metal had only two or three gases. No larger cell was tried, and no second code has repeated a film.", "lab_check": "Against hydroxyls' measured O 1s shifts in eight crystalline hydroxides and oxyhydroxides, r²SCAN's were 14% (0.16 eV) off on average, mostly too small, which passes our bar of 25%. LAK's and HSE06's were 12% off. In amorphous InGaZnO₄, ZnGa₂O₄ and ZnAl₂O₄, seven separations of O 1s from a metal's line, less the same in that metal's own oxide, were 92% (0.23 eV) off in r²SCAN, which misses that bar, though the sources themselves scatter by 0.1 to 0.3 eV. The shifts of metal–metal bonds in GaSe and InSe had the right sign and were 33% too small, but are too few for a test. No shift at a vacancy or a hydride was checked.", "series": "XPS shifts: oxygen vacancies in amorphous In–Ga–Zn oxide (In:Ga:Zn = 3:1:2)", "cell": {"name": "cell 2, site 140, from a later search", "atoms_with_no_defect": "In36 Ga12 Zn24 O96", "side_Å": 12.87, "film's_density_g/cm³": 6.19}, "charge": "+2", "metals_about_the_vacant_site_in_the_perfect_film": "In2GaZn", "atoms_within_4_Å_of_the_defect_or_described_below,_by_their_numbers_in_this_cell,_xyz_in_Å": "the vacant site: 0.00 0.00 0.00; O 87: -0.76 1.08 0.66; In 35: -0.06 -0.79 1.78; Ga 36: 0.07 1.77 -0.82; O 151: 0.59 -2.28 0.35; O 106: -1.97 -1.28 0.98; In 0: -2.55 0.37 -0.26; O 122: 1.69 1.32 -1.60; O 132: -1.41 1.31 -1.98; O 156: 0.22 -1.24 -2.58; In 20: -1.13 -2.57 -0.85; O 153: 2.07 1.72 1.43; Zn 59: 2.97 1.09 -0.12; O 129: -2.61 -1.31 -1.67; O 73: 3.24 -0.92 0.20; Zn 60: 2.31 -2.44 -0.55; Zn 64: -1.32 2.08 2.35; Zn 62: 1.83 -0.14 -2.88; O 121: -0.21 0.65 3.38; O 138: 1.89 -1.00 2.86; O 78: 0.49 3.51 -0.54; In 27: -1.63 -0.49 -3.41", "about_this_form": ["The film doesn't go back once this defect is undone, so its changes include a lasting rearrangement."], "atoms": [{"line": "O 1s of atom 132", "is": "the most changed O within 4 Å", "neighbours_(and_how_many_O_each_metal_has)": "Ga at 1.93 Å (4 O), Zn at 1.98 Å (4 O), In at 2.27 Å (5 O), In at 2.31 Å (6 O)", "from_the_defect_Å": 2.77, "in_the_perfect_film": "Ga at 1.95 Å (5 O), Zn at 1.97 Å (4 O), In at 2.17 Å (6 O), In at 2.43 Å (6 O)", "moved_from_there_Å": 0.32, "initial-state_shift_in_r²SCAN_eV": 0.77, "of_which_the_change_from_the_perfect_film_eV": 0.56, "shift_with_the_hole_eV": {"r²SCAN": 0.72, "LAK": 0.74, "HSE06": 0.76}}, {"line": "In 3d of atom 35", "is": "the most changed metal within 4 Å", "neighbours": "O at 2.13, 2.16, 2.16, 2.24, 2.27 and 2.28 Å; nearest metal Ga at 2.94 Å", "from_the_defect_Å": 1.95, "in_the_perfect_film": "O at 2.09, 2.12, 2.15, 2.21, 2.24 and 2.26 Å; nearest metal Ga at 2.89 Å", "moved_from_there_Å": 0.23, "initial-state_shift_in_r²SCAN_eV": 0.23, "of_which_the_change_from_the_perfect_film_eV": 0.48, "shift_with_the_hole_eV": {"r²SCAN": 0.23, "LAK": 0.24, "HSE06": 0.23}}], "other_atoms_within_4_Å": {"columns": "the atom (and its neighbours), its distance from the defect in Å, its initial-state shift in r²SCAN, and the change in that from the perfect film, in eV", "rows": ["O 87 (In2GaZn, was InGa2Zn) 1.47 0.76 0.43", "Ga 36 (4 O, was 5 O) 1.96 0.20 0.39", "O 151 (In3Zn) 2.38 0.43 0.47", "O 106 (In4) 2.55 -0.21 0.01", "In 0 (5 O, was 6 O) 2.59 0.46 0.25", "O 122 (InGaZn2) 2.67 0.34 0.22", "O 156 (In2Zn2, was InZn3) 2.88 0.17 -0.23", "In 20 (6 O, was 5 O) 2.93 0.35 0.06", "O 153 (In2Zn) 3.04 -0.32 0.05", "Zn 59 (4 O) 3.17 -0.03 0.13", "O 129 (In3Zn) 3.37 0.33 0.05", "O 73 (Ga2Zn2) 3.37 0.39 -0.03", "Zn 60 (3 O, was 4 O) 3.40 0.57 0.26", "Zn 64 (4 O) 3.41 0.06 0.15", "Zn 62 (4 O) 3.42 0.11 -0.02", "O 121 (In2Zn2) 3.45 0.04 -0.09", "O 138 (In3Ga, was In2Ga2) 3.57 -0.11 -0.22", "O 78 (In2Ga) 3.59 -0.25 0.07", "In 27 (6 O) 3.81 0.25 0.04"]}, "initial-state_shifts_in_r²SCAN_of_the_cell's_95_O": {"mean_change_from_the_perfect_film_of_the_12_within_4_Å_eV": 0.11, "greatest_eV": {"here": 0.87, "at_the_same_sites_in_the_perfect_film": 1.02}, "number_over_+0.8_eV": {"here": 1, "at_the_same_sites_in_the_perfect_film": 1}}, "rough_addition_to_the_shifts_beside_the_defect_if_it_were_alone,_with_no_background_or_free_carriers,_as_a_point_charge_in_the_film's_calculated_static_permittivity_eV": 0.38, "mean_seconds_for_one_hole_on_16_vCPUs,_with_the_last_two_starting_from_r²SCAN's_orbitals": {"the start in PBEsol": 324, "r²SCAN": 551, "LAK": 666, "HSE06": 3286}, "run_times": ["r²SCAN ground state, with core levels and field gradients, in VASP, 2 runs (167 to 168 atoms): 549 to 1,105 s each on 16 vCPUs (AMD EPYC).", "single points with a core hole in r²SCAN, then LAK, then HSE06, in VASP, 2 runs (167 atoms): 4,277 to 5,380 s each on 16 vCPUs (AMD EPYC, Intel Xeon).", "LAK ground state, with core levels and field gradients, in VASP (167 atoms): 688 s on 16 vCPUs (Intel Xeon).", "HSE06 ground state, with core levels and field gradients, in VASP (167 atoms): 3,824 s on 16 vCPUs (AMD EPYC)."]}